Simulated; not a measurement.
{"series": "The ions of Zr(NH2)ₙ(NMe2), in the gas", "what_changes": "the number of NH2 ligands, n", "about": "These values are gathered from the members' own records, and the series may have further members that aren't given here. A pair of members is compared in the methods that have both. The methods disagree on it if two put it in opposite orders, each by more than any stated margin, and it's otherwise too close to tell if one is within that margin. Signs are counted likewise. A percentage is null where the mean size is within the margin. Agreement between methods doesn't show that they're right.", "quantities": [{"quantity": "the vertical ionisation energy, in eV", "methods_and_checks": ["Single points in PySCF, in a triple-zeta basis with diffuse functions (quadruple zeta for CCSD(T)), on ωB97X-D3(BJ) structures, with a shared spin–orbit shift and, unless the value is vertical, zero-point energy. A member may never have been made. The check that follows covers only the members that are marked as within it. On 24 measured vertical ionisation energies of transition metals' compounds (d⁰ and d¹⁰ halides and oxides, metallocenes and two carbonyls), ωB97M-V is off by a mean of 0.22 eV (2.3%), which passes the limit of 5% that was set beforehand, as do its trends."], "members": [{"member": "Zr(NMe2)", "note": "The methods disagree on the spin of Zr(NMe2): the quartet is lower in r²SCAN-D4, by up to 0.06 eV. The relaxed Zr(NMe2) is taken as the doublet in every method.", "ωB97M-V": 5.84, "PBE0-D3(BJ)": 5.59, "r²SCAN-D4": 5.56, "B2GP-PLYP-D3(BJ)": 5.71, "CCSD(T)": 5.94}, {"member": "Zr(NH2)(NMe2)", "note": "The methods disagree on the spin of Zr(NH2)(NMe2): the triplet is lower in PBE0-D3(BJ) and r²SCAN-D4, by up to 0.04 eV. The relaxed Zr(NH2)(NMe2) is taken as the singlet in every method. The lowest state of Zr(NH2)(NMe2)⁺ at the neutral's structure differs from the neutral's by more than one electron's orbital, so a spectrum's first strong band may be another's. Its own record has more doubts.", "ωB97M-V": 5.83, "PBE0-D3(BJ)": 5.83, "r²SCAN-D4": 5.8, "B2GP-PLYP-D3(BJ)": 5.83, "CCSD(T)": 6.01}, {"member": "Zr(NH2)2(NMe2)", "ωB97M-V": 5.56, "PBE0-D3(BJ)": 5.57, "r²SCAN-D4": 5.56, "B2GP-PLYP-D3(BJ)": 5.52, "CCSD(T)": 5.61}, {"member": "Zr(NH2)3(NMe2)", "ωB97M-V": 8.02, "PBE0-D3(BJ)": 7.79, "r²SCAN-D4": 7.58, "B2GP-PLYP-D3(BJ)": 8.03, "CCSD(T)": 8.14}], "agreement": {"margin": 0.05, "all methods": {"on_each_member's_sign": {"agree": 4, "disagree": 0}, "on_each_pair's_order": {"agree": 4, "disagree": 0, "too_close_to_tell": 2}}, "PBE0-D3(BJ) against ωB97M-V": {"on_each_member's_sign": {"agree": 4, "disagree": 0}, "on_each_pair's_order": {"agree": 4, "disagree": 0, "too_close_to_tell": 2}, "mean_difference": -0.117, "mean_absolute_difference_as_percent_of_the_mean_size": 1.9, "mean_absolute_difference_in_changes_between_members_as_percent_of_their_mean_size": 13.7}, "r²SCAN-D4 against ωB97M-V": {"on_each_member's_sign": {"agree": 4, "disagree": 0}, "on_each_pair's_order": {"agree": 4, "disagree": 0, "too_close_to_tell": 2}, "mean_difference": -0.188, "mean_absolute_difference_as_percent_of_the_mean_size": 3.0, "mean_absolute_difference_in_changes_between_members_as_percent_of_their_mean_size": 21.2}, "B2GP-PLYP-D3(BJ) against ωB97M-V": {"on_each_member's_sign": {"agree": 4, "disagree": 0}, "on_each_pair's_order": {"agree": 5, "disagree": 0, "too_close_to_tell": 1}, "mean_difference": -0.04, "mean_absolute_difference_as_percent_of_the_mean_size": 0.7, "mean_absolute_difference_in_changes_between_members_as_percent_of_their_mean_size": 6.2}, "CCSD(T) against ωB97M-V": {"on_each_member's_sign": {"agree": 4, "disagree": 0}, "on_each_pair's_order": {"agree": 5, "disagree": 0, "too_close_to_tell": 1}, "mean_difference": 0.113, "mean_absolute_difference_as_percent_of_the_mean_size": 1.8, "mean_absolute_difference_in_changes_between_members_as_percent_of_their_mean_size": 5.5}}}, {"quantity": "the adiabatic ionisation energy, in eV", "methods_and_checks": ["Single points in PySCF, in a triple-zeta basis with diffuse functions (quadruple zeta for CCSD(T)), on ωB97X-D3(BJ) structures, with a shared spin–orbit shift and, unless the value is vertical, zero-point energy. A member may never have been made. Each ion has the lowest form that any start reached. Other isomers weren't searched for, and may lie lower. The check that follows covers only the members that are marked as within it. On 23 measured adiabatic ionisation energies of transition metals' compounds (small oxides, carbonyls, Cp compounds and three monofluorides), ωB97M-V is off by a mean of 0.22 eV (2.9%), which passes the limit of 5% that was set beforehand, as do its trends."], "members": [{"member": "Zr(NMe2)", "note": "Zr(NMe2)⁺ has 1 new Zr–C contact at a bonding distance (2.59 Å) and 1 new Zr–H contact at a bonding distance (2.32 Å). So this value isn't comparable with an intact ion's. The methods disagree on the spin of Zr(NMe2): the quartet is lower in r²SCAN-D4, by up to 0.06 eV. The relaxed Zr(NMe2) is taken as the doublet in every method.", "ωB97M-V": 5.74, "PBE0-D3(BJ)": 5.5, "r²SCAN-D4": 5.48, "B2GP-PLYP-D3(BJ)": 5.65, "CCSD(T)": 5.88}, {"member": "Zr(NH2)(NMe2)", "note": "The methods disagree on the spin of Zr(NH2)(NMe2): the triplet is lower in PBE0-D3(BJ) and r²SCAN-D4, by up to 0.04 eV. The relaxed Zr(NH2)(NMe2) is taken as the singlet in every method. In ωB97M-V, Zr(NH2)(NMe2) is a mixture of spins (⟨S²⟩ is 0.56, against 0.00 for a pure singlet), and no energy is corrected for that.", "ωB97M-V": 5.67, "PBE0-D3(BJ)": 5.6, "r²SCAN-D4": 5.6, "B2GP-PLYP-D3(BJ)": 5.56, "CCSD(T)": 5.7}, {"member": "Zr(NH2)2(NMe2)", "ωB97M-V": 5.5, "PBE0-D3(BJ)": 5.5, "r²SCAN-D4": 5.53, "B2GP-PLYP-D3(BJ)": 5.48, "CCSD(T)": 5.57}, {"member": "Zr(NH2)3(NMe2)", "ωB97M-V": 7.1, "PBE0-D3(BJ)": 6.92, "r²SCAN-D4": 6.83, "B2GP-PLYP-D3(BJ)": 7.11, "CCSD(T)": 7.22}], "agreement": {"margin": 0.05, "all methods": {"on_each_member's_sign": {"agree": 4, "disagree": 0}, "on_each_pair's_order": {"agree": 4, "disagree": 1, "too_close_to_tell": 1}}, "PBE0-D3(BJ) against ωB97M-V": {"on_each_member's_sign": {"agree": 4, "disagree": 0}, "on_each_pair's_order": {"agree": 4, "disagree": 1, "too_close_to_tell": 1}, "mean_difference": -0.123, "mean_absolute_difference_as_percent_of_the_mean_size": 2.0, "mean_absolute_difference_in_changes_between_members_as_percent_of_their_mean_size": 17.0}, "r²SCAN-D4 against ωB97M-V": {"on_each_member's_sign": {"agree": 4, "disagree": 0}, "on_each_pair's_order": {"agree": 4, "disagree": 1, "too_close_to_tell": 1}, "mean_difference": -0.142, "mean_absolute_difference_as_percent_of_the_mean_size": 2.6, "mean_absolute_difference_in_changes_between_members_as_percent_of_their_mean_size": 22.4}, "B2GP-PLYP-D3(BJ) against ωB97M-V": {"on_each_member's_sign": {"agree": 4, "disagree": 0}, "on_each_pair's_order": {"agree": 6, "disagree": 0}, "mean_difference": -0.0525, "mean_absolute_difference_as_percent_of_the_mean_size": 1.0, "mean_absolute_difference_in_changes_between_members_as_percent_of_their_mean_size": 8.8}, "CCSD(T) against ωB97M-V": {"on_each_member's_sign": {"agree": 4, "disagree": 0}, "on_each_pair's_order": {"agree": 6, "disagree": 0}, "mean_difference": 0.09, "mean_absolute_difference_as_percent_of_the_mean_size": 1.5, "mean_absolute_difference_in_changes_between_members_as_percent_of_their_mean_size": 7.8}}}, {"quantity": "the adiabatic electron affinity, in eV", "methods_and_checks": ["Single points in PySCF, in a triple-zeta basis with diffuse functions (quadruple zeta for CCSD(T)), on ωB97X-D3(BJ) structures, with a shared spin–orbit shift and, unless the value is vertical, zero-point energy. A member may never have been made. Each ion has the lowest form that any start reached. Other isomers weren't searched for, and may lie lower. The check that follows covers only the members that are marked as within it. On 36 measured adiabatic electron affinities of transition metals' compounds (mostly oxides and carbonyls, with only two halides), ωB97M-V is off by a mean of 0.20 eV (9.8%), which passes the limit of 12% that was set beforehand, as do its trends."], "members": [{"member": "Zr(NMe2)", "note": "The methods disagree on the spin of Zr(NMe2): the quartet is lower in r²SCAN-D4, by up to 0.06 eV. The relaxed Zr(NMe2) is taken as the doublet in every method. In the reference determinant of B2GP-PLYP-D3(BJ), Zr(NMe2)⁻ is a mixture of spins (⟨S²⟩ is 2.20, against 2.00 for a pure triplet), which makes B2GP-PLYP-D3(BJ) less sure.", "ωB97M-V": 0.42, "PBE0-D3(BJ)": 0.56, "r²SCAN-D4": 0.59, "B2GP-PLYP-D3(BJ)": 0.33, "CCSD(T)": 0.42}, {"member": "Zr(NH2)(NMe2)", "note": "The methods disagree on the spin of Zr(NH2)(NMe2): the triplet is lower in PBE0-D3(BJ) and r²SCAN-D4, by up to 0.04 eV. The relaxed Zr(NH2)(NMe2) is taken as the singlet in every method. In ωB97M-V, Zr(NH2)(NMe2) is a mixture of spins (⟨S²⟩ is 0.56, against 0.00 for a pure singlet), and no energy is corrected for that. Its own record has more doubts.", "ωB97M-V": 0.45, "PBE0-D3(BJ)": 0.43, "r²SCAN-D4": 0.38, "B2GP-PLYP-D3(BJ)": 0.44, "CCSD(T)": 0.56}, {"member": "Zr(NH2)2(NMe2)", "ωB97M-V": 0.1, "PBE0-D3(BJ)": 0.03, "r²SCAN-D4": 0.01, "B2GP-PLYP-D3(BJ)": 0.2, "CCSD(T)": 0.31}, {"member": "Zr(NH2)3(NMe2)", "note": "In ωB97M-V the anion lies above the neutral and a free electron, so it's at best metastable. Zr(NH2)3(NMe2)⁻ holds its electron so weakly that more diffuse functions might bind it markedly more.", "ωB97M-V": -0.59, "PBE0-D3(BJ)": -0.51, "r²SCAN-D4": -0.45, "B2GP-PLYP-D3(BJ)": -0.55, "CCSD(T)": -0.48}], "agreement": {"margin": 0.05, "all methods": {"on_each_member's_sign": {"agree": 3, "disagree": 0, "too_close_to_tell": 1}, "on_each_pair's_order": {"agree": 5, "disagree": 1}}, "PBE0-D3(BJ) against ωB97M-V": {"on_each_member's_sign": {"agree": 3, "disagree": 0, "too_close_to_tell": 1}, "on_each_pair's_order": {"agree": 5, "disagree": 0, "too_close_to_tell": 1}, "mean_difference": 0.0325, "mean_absolute_difference_as_percent_of_the_mean_size": 19.9, "mean_absolute_difference_in_changes_between_members_as_percent_of_their_mean_size": 21.2}, "r²SCAN-D4 against ωB97M-V": {"on_each_member's_sign": {"agree": 3, "disagree": 0, "too_close_to_tell": 1}, "on_each_pair's_order": {"agree": 5, "disagree": 0, "too_close_to_tell": 1}, "mean_difference": 0.0375, "mean_absolute_difference_as_percent_of_the_mean_size": 30.1, "mean_absolute_difference_in_changes_between_members_as_percent_of_their_mean_size": 28.8}, "B2GP-PLYP-D3(BJ) against ωB97M-V": {"on_each_member's_sign": {"agree": 4, "disagree": 0}, "on_each_pair's_order": {"agree": 5, "disagree": 0, "too_close_to_tell": 1}, "mean_difference": 0.01, "mean_absolute_difference_as_percent_of_the_mean_size": 15.4, "mean_absolute_difference_in_changes_between_members_as_percent_of_their_mean_size": 18.0}, "CCSD(T) against ωB97M-V": {"on_each_member's_sign": {"agree": 4, "disagree": 0}, "on_each_pair's_order": {"agree": 5, "disagree": 0, "too_close_to_tell": 1}, "mean_difference": 0.108, "mean_absolute_difference_as_percent_of_the_mean_size": 27.6, "mean_absolute_difference_in_changes_between_members_as_percent_of_their_mean_size": 18.3}}}, {"quantity": "the peak of the total cross section for ionisation by electrons, in Å²", "methods_and_checks": ["The binary-encounter-Bethe (BEB) model, on PySCF's Hartree–Fock orbitals with its threshold moved to DFT's ionisation energy, or on G₀W₀'s levels from ωB97X-D3(BJ). Both have core potentials beyond Ne. On 1 measured peak cross section of a transition metal's compound, BEB on Hartree–Fock's levels is off by 0.30 Å² (2.0%), but that is too few to judge."], "members": [{"member": "Zr(NMe2)", "note": "The methods disagree on the spin of Zr(NMe2): the quartet is lower in r²SCAN-D4, by up to 0.06 eV. The relaxed Zr(NMe2) is taken as the doublet in every method.", "BEB on Hartree–Fock's levels": 13.9, "BEB on G₀W₀'s levels": 16.0}, {"member": "Zr(NH2)(NMe2)", "note": "The methods disagree on the spin of Zr(NH2)(NMe2): the triplet is lower in PBE0-D3(BJ) and r²SCAN-D4, by up to 0.04 eV. The relaxed Zr(NH2)(NMe2) is taken as the singlet in every method. In ωB97M-V, Zr(NH2)(NMe2) is a mixture of spins (⟨S²⟩ is 0.56, against 0.00 for a pure singlet), and no energy is corrected for that.", "BEB on Hartree–Fock's levels": 15.9, "BEB on G₀W₀'s levels": 18.5}, {"member": "Zr(NH2)2(NMe2)", "BEB on Hartree–Fock's levels": 18.2, "BEB on G₀W₀'s levels": 20.8}, {"member": "Zr(NH2)3(NMe2)", "BEB on Hartree–Fock's levels": 20.0, "BEB on G₀W₀'s levels": 23.1}], "agreement": {"BEB on G₀W₀'s levels against BEB on Hartree–Fock's levels": {"on_each_member's_sign": {"agree": 4, "disagree": 0}, "on_each_pair's_order": {"agree": 6, "disagree": 0}, "mean_difference": 2.6, "mean_absolute_difference_as_percent_of_the_mean_size": 15.3, "mean_absolute_difference_in_changes_between_members_as_percent_of_their_mean_size": 14.6}}}, {"quantity": "the mean static electronic polarisability, in Å³", "methods_and_checks": ["ωB97M-V without its VV10 term, in PySCF, with all electrons in x2c-TZVPPall and diffuse functions. The polarisability is the electronic part alone, from the dipole in small static fields. The check that follows covers only the members that are marked as within it. On 16 measured polarisabilities (of hydrides, halides, three metallocenes and OsO4), ωB97M-V is off by a mean of 0.31 Å³ (3.6%), which passes the limit of 6% that was set beforehand, as do its trends."], "members": [{"member": "Zr(NMe2)", "note": "The methods disagree on the spin of Zr(NMe2): the quartet is lower in r²SCAN-D4, by up to 0.06 eV. The relaxed Zr(NMe2) is taken as the doublet in every method.", "ωB97M-V": 22.6}, {"member": "Zr(NH2)(NMe2)", "note": "The methods disagree on the spin of Zr(NH2)(NMe2): the triplet is lower in PBE0-D3(BJ) and r²SCAN-D4, by up to 0.04 eV. The relaxed Zr(NH2)(NMe2) is taken as the singlet in every method. In ωB97M-V, Zr(NH2)(NMe2) is a mixture of spins (⟨S²⟩ is 0.56, against 0.00 for a pure singlet), and no energy is corrected for that.", "ωB97M-V": 19.7}, {"member": "Zr(NH2)2(NMe2)", "ωB97M-V": 16.7}, {"member": "Zr(NH2)3(NMe2)", "ωB97M-V": 16.2}]}]}